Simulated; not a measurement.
{"formula": "NiRh2Zn3", "space_group": "P-3m1", "property": "electric field gradients and quadrupole couplings", "method": {"name": "r²SCAN", "program": "our DFT code", "known_error": "In our tests on 74 crystals, 83 quadrupole couplings of various elements lay typically 10% from the measured ones, and within 25% four times in five, though small ones can be far off."}, "notes": ["The gradients are for atoms at rest. Vzz is the tensor's principal value of largest size. A coupling is the size of eQVzz/h, for the isotope's tabulated quadrupole moment Q (Stone, IAEA, INDC(NDS)-0833, 2021). A site's number counts its element's sites in the structure's order.", "The gradient at Ni is less sure than the known error says. In our repeats of gradients over 0.3 × 10²¹ V/m² that passed our other checks, our DFT code's and VASP's sizes differed by over a quarter at 17 of 48 sites of Ni and 12 of 44 of Ir, against 4% of all others."], "caution": "Some of these results are doubtful; see the notes after them.", "values": {"sites": {"Ni": {"Vzz_1e21_V_per_m2": 0.21, "asymmetry": 0.0, "isotope": "61Ni", "quadrupole_coupling_size_MHz": 0.803, "highest_NQR_line_MHz": 0.402}, "Rh1": {"Vzz_1e21_V_per_m2": null}, "Rh2": {"Vzz_1e21_V_per_m2": -0.54, "asymmetry": 0.0}, "Rh3": {"Vzz_1e21_V_per_m2": 0.23, "asymmetry": 0.0}, "Zn1": {"Vzz_1e21_V_per_m2": -0.86, "asymmetry": 0.0, "Vzz_axis": "along c (towards a neighbouring Rh)", "isotope": "67Zn", "quadrupole_coupling_size_MHz": 2.53, "highest_NQR_line_MHz": 0.758}, "Zn2": {"Vzz_1e21_V_per_m2": 1.21, "asymmetry": 0.0, "Vzz_axis": "along c (along its bonds to Ni and Rh)", "isotope": "67Zn", "quadrupole_coupling_size_MHz": 3.57, "highest_NQR_line_MHz": 1.07}, "Zn3": {"Vzz_1e21_V_per_m2": -0.38, "asymmetry": 0.0, "Vzz_axis": "along c (along its bonds to Ni and Rh)", "isotope": "67Zn", "quadrupole_coupling_size_MHz": 1.11, "highest_NQR_line_MHz": 0.334}}}, "structure": {"cell": {"a": 4.165, "c": 10.204}, "sites": [["Ni", "2d", "1/3", "2/3", 0.1646], ["Rh", "1a", 0, 0, 0], ["Rh", "1b", 0, 0, 0.5], ["Rh", "2d", "1/3", "2/3", 0.6716], ["Zn", "2c", 0, 0, 0.2468], ["Zn", "2d", "1/3", "2/3", 0.4136], ["Zn", "2d", "1/3", "2/3", 0.918]], "relaxed_in": "r²SCAN", "starting_structure": "a calculated one from the Alexandria database"}, "ground_state": {"method": "r²SCAN", "program": "our DFT code", "energy_above_hull_meV_per_atom": 0, "magnetic_order": "none"}, "notes_on_the_results": {"notes": ["In 10²¹ V/m², Vzz comes out as −0.13 (asymmetry 0.00) at Rh1. That isn't given as a value, since it changes much with the k-points.", "At Ni, Rh2 and Rh3, a coarser mesh of k-points may change the gradient by up to a quarter, or by 0.04 × 10²¹ V/m² where it is small."]}, "run_times": {"this_property": ["Our DFT code, r²SCAN single point with electric field gradients (12 atoms, 1,125 k-points): 12 s on 16 vCPUs (AMD EPYC).", "Our DFT code, r²SCAN single point with electric field gradients (12 atoms, 576 k-points): 30 s on 4 vCPUs (AMD EPYC).", "Together these used 5.2 vCPU-minutes."]}}